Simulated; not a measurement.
{"material": "rock-salt MgO with 5 Be for Mg in 16 formula units, in the lowest arrangement found, stress-free", "wanted": "its energy against competing phases", "series": ["rock-salt MgO with n times 1 Be for Mg, in the lowest arrangement found, stress-free: the share changes"], "method": "Plane-wave PAW DFT in VASP 6.6.1 (a patched build, r10), at 0 K and without spin, in a neutral periodic cell, Mg₁₁Be₅O₁₆. It has a cutoff of 600 eV, mostly the GW potentials, a correction for Pulay stress, and 16 k-points, moved a quarter of a step off Γ. The learned potential PET-MAD relaxed all 16 distinct arrangements of the added and missing atoms. It then searched for distortions from 235 shaken starts, and PBEsol relaxed its lowest 8 minima and went on from the lowest. As each Be can leave its site in many ways, the stress-free cell at first had three searches, of which a later one replaced the first only if PBEsol put it 3 meV per formula unit lower. As the cell repeats, its added Be atoms form endless rows of sites under 4 Å apart. Each functional relaxed the atoms and the lattice itself, and went on downhill wherever a vibration at Γ was unstable, alone or with a strain, whose stiffness was taken from the learned potential. So only distortions with this cell's period were tried. PBEsol then relaxed the cell again from the lowest minimum of at least eight more searches, each four times as long as the first and from another seed. None ended in another form of this phase that was clearly lower. Lower forms may remain. Each other phase has its own search and relaxations, in a cell and on a k-mesh of its own. The wurtzite cell had no test of its vibrations in DFT. The wurtzite's search gave more than one form that PBEsol put within 20 meV per formula unit of its lowest, or within 5 meV for each 1% less volume, so r²SCAN+rVV10 and the LDA relaxed each of them. HSE06's energies are for the r²SCAN+rVV10 structures, as PBEsol's on a fine k-mesh plus the hybrid's change from it on a coarse one.", "definitions": "A formula unit is that of the undoped host, MgO, with its share of any added or missing atoms. Energies have no zero-point or thermal part, and no surfaces. A cell's framework is the bonds of the cations on Mg's sites, up to 1.3 times each one's mean length. The cell counts as its phase while it keeps most of the ideal framework's bonds, gains few others, and keeps roughly its shape, so it may be tilted, distorted, or rebuilt around a dopant. Coordinations are Hoppe's effective ones. Wurtzite includes its flattened form, in which each atom has five bonds. Other compounds of these elements, which weren't tried, may lie lower.", "known_errors": ["Against measurements, where the first method is judged by marks that were set beforehand.", "Whether (Be,Mg)O films grow as rock salt or as wurtzite, in r²SCAN+rVV10, PBEsol, the LDA and HSE06: it's right in 2, 2, 2 and 2 of 2 (mark 100%). That passes.", "No energy of splitting has a check against measurements.", "In four cases, finer k-meshes moved these energies by up to 1.5 meV per formula unit (6% of that difference), and HSE06's by up to 4 meV (1% of that one).", "A doped cell is one arrangement, and not an average over them. So the arrangement, and the cell's shape, can decide the sign of a change, and of a trend with the share.", "The learned potential slightly favours polar forms. Of the first 135 cells that were searched again from another seed, two ended lower, by 1 and 4 meV per formula unit. "], "doubts": ["Some of these results are doubtful; see the notes after them."], "a_formula_unit_could_split_into": {"rock-salt MgO": 0.687, "wurtzite BeO": 0.313}, "the wurtzite phase's energy over the rock-salt one's, in meV per formula unit": {"r²SCAN+rVV10": -45.2, "PBEsol": -65.3, "LDA": -53.0, "HSE06": -78.3, "methods_agree_on_the_sign": "yes"}, "its energy over the compounds into which it could split, in meV per formula unit": {"r²SCAN+rVV10": 320.5, "PBEsol": 315.1, "LDA": 332.2, "HSE06": 316.2, "methods_agree_on_the_sign": "yes"}, "changes": {"from": "rock-salt MgO, stress-free", "the wurtzite phase's energy over the rock-salt one's, in meV per formula unit": {"r²SCAN+rVV10": -200.5, "PBEsol": -198.1, "LDA": -215.3, "HSE06": -181.0, "methods_agree_on_the_sign": "yes"}}, "each_phase_in_r²SCAN+rVV10": {"rock-salt": {"space_group": "P1", "a_b_c_A": [4.182, 4.135, 4.132], "volume_per_formula_unit_A3": 17.83, "mean_bond_A_and_coordination": {"Mg": [2.078, 5.8], "Be": [1.583, 3.0]}, "framework's_bonds": {"ideal": 96, "lost": 15, "new": 0}, "largest_shift_from_an_ideal_site_A": 1.12, "HSE06_gap_eV": 6.54}, "wurtzite": {"space_group": "P1", "a_b_c_A": [3.261, 3.178, 4.353], "volume_per_formula_unit_A3": 19.31, "mean_bond_A_and_coordination": {"Mg": [2.005, 4.5], "Be": [1.659, 3.7]}, "framework's_bonds": {"ideal": 64, "lost": 0, "new": 11}, "largest_shift_from_an_ideal_site_A": 0.41, "HSE06_gap_eV": 5.53}, "rock-salt MgO": {"space_group": "Fm-3m", "a_b_c_A": [4.187, 4.187, 4.187], "volume_per_formula_unit_A3": 18.35, "mean_bond_A_and_coordination": {"Mg": [2.093, 6.0]}, "framework's_bonds": {"ideal": 48, "lost": 0, "new": 0}, "largest_shift_from_an_ideal_site_A": 0.0, "HSE06_gap_eV": 6.66}, "wurtzite BeO": {"space_group": "P6_3mc", "a_b_c_A": [2.691, 2.691, 4.37], "volume_per_formula_unit_A3": 13.7, "mean_bond_A_and_coordination": {"Be": [1.645, 4.0]}, "framework's_bonds": {"ideal": 16, "lost": 0, "new": 0}, "largest_shift_from_an_ideal_site_A": 0.03, "HSE06_gap_eV": 9.6}}, "notes_on_the_results": {"doubts": ["From some starts the learned potential relaxed the rock-salt cell into another structure, which it put about 73 meV per formula unit lower, so that cell is probably only metastable."]}, "run_times": ["a search with the learned potential PET-MAD, 5 runs (8 to 32 atoms): 26 to 240 s each on 16 vCPUs (AMD EPYC).", "a search with the learned potential PET-MAD, 18 runs (32 atoms): 192 to 318 s each on 32 vCPUs (AMD EPYC, Intel Xeon).", "PBEsol relaxation in VASP, 34 runs (32 atoms): 28 to 451 s each on 32 vCPUs (AMD EPYC, Intel Xeon).", "PBEsol forces on displaced atoms in VASP, 14 runs (32 atoms): 318 to 563 s each on 32 vCPUs (AMD EPYC, Intel Xeon).", "r²SCAN+rVV10 relaxation in VASP, 3 runs (32 atoms): 238 to 447 s each on 32 vCPUs (AMD EPYC, Intel Xeon).", "PBEsol permittivity and Born charges by perturbation theory in VASP, 2 runs (32 atoms): 286 to 419 s each on 32 vCPUs (AMD EPYC).", "r²SCAN+rVV10 forces on displaced atoms in VASP, 5 runs (32 atoms): 322 to 483 s each on 32 vCPUs (AMD EPYC, Intel Xeon).", "LDA relaxation in VASP, 3 runs (32 atoms): 33 to 136 s each on 32 vCPUs (AMD EPYC, Intel Xeon).", "LDA forces on displaced atoms in VASP, 4 runs (32 atoms): 90 to 377 s each on 32 vCPUs (AMD EPYC, Intel Xeon).", "r²SCAN+rVV10 relaxation under constant forces in VASP, 2 runs (32 atoms): 419 to 1,633 s each on 32 vCPUs (AMD EPYC).", "PBEsol relaxation under constant forces in VASP, 2 runs (32 atoms): 74 to 92 s each on 32 vCPUs (AMD EPYC).", "LDA permittivity and Born charges by perturbation theory in VASP (32 atoms): 283 s on 32 vCPUs (AMD EPYC).", "LDA relaxation under constant forces in VASP, 2 runs (32 atoms): 71 to 72 s each on 32 vCPUs (AMD EPYC).", "r²SCAN+rVV10 levels on a fine mesh in VASP (32 atoms): 100 s on 32 vCPUs (Intel Xeon).", "PBEsol levels on a fine mesh in VASP, 3 runs (32 atoms): 78 to 89 s each on 32 vCPUs (AMD EPYC).", "LDA levels on a fine mesh in VASP (32 atoms): 79 s on 32 vCPUs (Intel Xeon).", "HSE06 single point in VASP, 4 runs (8 to 32 atoms): 30 to 522 s each on 32 vCPUs (AMD EPYC).", "dielectric-dependent hybrid single point in VASP (32 atoms): 378 s on 32 vCPUs (AMD EPYC).", "a relaxation with the learned potential PET-MAD (32 atoms): 35 s on 8 vCPUs (Intel Xeon).", "PBEsol relaxation in VASP, 4 runs (8 to 16 atoms): 9 to 29 s each on 16 vCPUs (AMD EPYC, Intel Xeon).", "PBEsol forces on displaced atoms in VASP (16 atoms): 86 s on 16 vCPUs (AMD EPYC).", "r²SCAN+rVV10 relaxation in VASP, 2 runs (8 to 16 atoms): 57 to 439 s each on 16 vCPUs (AMD EPYC, Intel Xeon).", "PBEsol permittivity and Born charges by perturbation theory in VASP (16 atoms): 111 s on 16 vCPUs (Intel Xeon).", "r²SCAN+rVV10 forces on displaced atoms in VASP (16 atoms): 383 s on 16 vCPUs (AMD EPYC).", "LDA relaxation in VASP, 2 runs (8 to 16 atoms): 5 to 36 s each on 16 vCPUs (Intel Xeon).", "LDA forces on displaced atoms in VASP (16 atoms): 42 s on 16 vCPUs (AMD EPYC).", "PBEsol levels on a fine mesh in VASP, 2 runs (8 to 16 atoms): 25 to 38 s each on 16 vCPUs (AMD EPYC, Intel Xeon)."]}